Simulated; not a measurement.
{"formula": "Ru5Si3", "space_group": "Pbam", "property": "optical response and colour of a metal", "method": {"name": "r²SCAN", "program": "dft", "known_error": "In our tests on 21 metals, its reflectance near 633 nm missed the measured one by 4 percentage points in the median, but by 19 to 28 in copper, TiN and AuAl₂, and in an earlier test by 38 in VN."}, "notes": ["The spectrum is that of independent particles, without local fields or spin–orbit coupling. The free electrons' damping isn't calculated, but taken as 0.1 eV. The transitions between bands are smeared by 0.1 eV, and their lifetimes, which would smooth peaks and dips, are left out.", "A reflectance is a flat surface's at normal incidence, and the colour is that of its mirror reflection in daylight. They and ε are means over polarisations. The film is free-standing and has that mean ε, and the sunlight is AM1.5G. The sphere is far smaller than the wavelength, and a value for a range is a mean over photon energy. The dip is the lowest clear local minimum from 390 to 750 nm, and its place is only rough.", "The lowest plasmon is taken as the first energy at which ε₁ rises through zero with an ε₂ under 2, or under 5 if that zero is sharp."], "caution": "The crystal's structure or ground state is in some doubt; see the notes after the results.", "structure": {"cell": {"a": 5.235, "b": 9.783, "c": 4.018}, "sites": [["Ru", "2a", 0, 0, 0], ["Ru", "4g", 0.1579, 0.2731, 0], ["Ru", "4h", 0.1654, 0.6093, 0.5], ["Si", "2c", 0, 0.5, 0], ["Si", "4h", 0.1301, 0.8636, 0.5]], "relaxed_in": "r²SCAN", "starting_structure": "a calculated one from the Materials Project"}, "values": {"unscreened_plasma_energy_of_free_electrons_eV": 3.05, "least_unscreened_plasma_energy_over_polarisations_eV": 2.4, "polarisation_of_plasmon_and_onset": "along c", "lowest_plasmon_eV": null, "interband_onset_eV": null, "reflectance_percent": {"450 nm": 57, "550 nm": 53, "633 nm": 56, "650 nm": 57}, "permittivity_at_633_nm": {"ε1": 2.9, "ε2": 26}, "dip_in_reflectance": {"wavelength_nm": 560, "reflectance_percent": 53}, "interband_ε2": {"0.5 eV": 87, "0.75 eV": 49, "1 eV": 38, "1.25 eV": 33, "1.5 eV": 30, "2 eV": 25, "3 eV": 19, "5 eV": 9.8}, "colour_CIELAB": {"L*": 79, "a*": 1, "b*": -3, "C*": 3}, "sunlight_absorbed_by_an_opaque_piece_percent": 41, "daylight_through_a_10_nm_film_percent": 18, "width_of_hyperbolic_range_eV": 0.0, "absorption_of_a_small_sphere_in_water_um2_per_um3": {"400 to 700 nm": 11, "700 to 1350 nm": 4.1}, "mean_interband_ε2_from_800_to_2500_nm": 43}, "ground_state": {"method": "r²SCAN", "program": "dft", "energy_above_hull_meV_per_atom": 38, "magnetic_order": "none"}, "notes_on_the_results": {"notes": ["The free electrons' plasma energy is 3.05 eV (2.5 along a, 2.4 along b and 4.0 along c). The plasmon is given for light polarised along c, where the crystal conducts best. That polarisation's ε₁ first rises through zero at 1.16 eV, but with an ε₂ of 28 that is too damped to count as a plasmon. That polarisation has no plasmon up to 24 eV.", "For light polarised along c, the ε₂ of the transitions between bands is already over 1 at 0.3 eV, the lowest energy that is looked at, so no onset is given.", "At 633 nm, by axis, ε is −2.1 + 24i along a, 8.2 + 31i along b and 2.6 + 22i along c. Depending on the polarisation, it reflects 58% along a, 57% along b and 53% along c, a contrast of 5 points.", "The absorption of a small sphere of it in water has no strong, clear peak between 0.5 and 5 eV, but rises to 48 μm² per μm³ by 5 eV. The sphere's plasmon needs ε₁ near −3.5 and a small ε₂.", "From 4.19 eV to 5.54 eV, ε₁ is negative for one polarisation and positive for another, and that is the widest of several such stretches. But to count as hyperbolic it has to be larger in size than ε₂ in both, and no such range is 0.05 eV wide. Within that stretch it comes nearest at 4.55 eV, where ε is 0.96 + 9.4i along a, −0.99 + 9.7i along b and −0.24 + 10i along c.", "The remaining notes are on the crystal's structure and ground state.", "Learned potentials relaxed some other structures of this formula and put them higher, and DFT didn't calculate them, so one may still be lower."]}, "run_times": {"this_property": ["r²SCAN single point with independent-particle optics (16 atoms, 288 k-points, 115 empty bands): 49 min on 16 vCPUs (AMD EPYC)."]}}